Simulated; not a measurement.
{"formula": "AuSb2", "space_group": "Pa-3", "property": "electron–phonon coupling and superconductivity", "method": {"name": "Harmonic phonons and their coupling to the electrons by linear response in PBEsol, with spin–orbit coupling, and then the isotropic Eliashberg equations, with an assumed μ* of 0.13, the conventional value (arXiv:cond-mat/9604124), which we take at the phonons' root mean square energy", "program": "dft", "known_error": "In our tests on 11 heavy superconductors it gave 0.4 to 3.4 times the measured transition temperatures, and typically 0.8 times."}, "notes": ["The mesh of phonons stands for a supercell 12 Å wide. The electrons' smearing of 0.4 eV, with which the phonons were calculated, can hide a weak charge-density wave. For the sums over the Fermi surface, the phonons and their coupling were interpolated onto a much denser mesh.", "Our own script gets the gap at 0 K, which is Δ and not 2Δ, from the isotropic transition by Mitrović's fit, the coherence length from that gap, and the penetration depth from λ and the plasma energy, as means over directions for a crystal without defects.", "It's in PBEsol since we don't run r²SCAN's linear response with spin–orbit coupling."], "caution": "Some of these results are doubtful; see the notes after them.", "values": {"electron_phonon_coupling_lambda": 0.45, "lambda_by_the_element_that_moves": {"Au": 0.18, "Sb": 0.27}, "three_lowest_branches_share_of_lambda_percent": 26, "most_strongly_coupled_share_of_the_zone_that_gives_half_of_lambda_percent": 45, "superconducting_temperature_K": 0.3, "superconducting_temperature_at_other_mu_star_K": {"0.10": 0.59, "0.16": 0.13}, "superconducting_temperature_anisotropic_K": 0.39, "superconducting_temperature_by_mcmillans_formula_K": 0.36, "superconducting_temperature_by_allen_and_dynes_formula_K": 0.36, "superconducting_gap_meV": 0.046, "london_penetration_depth_nm": 51, "coherence_length_nm": 2300, "sommerfeld_coefficient_with_phonon_enhancement_mJ_per_K2_per_mol_of_formula_units": 4.0, "states_of_both_spins_at_fermi_level_per_eV_per_atom": 0.39, "plasma_energy_eV": 4.7, "root_mean_square_fermi_speed_1e6_m_per_s": 0.73, "coupling_weighted_logarithmic_mean_phonon_energy_meV": 7.5, "coupling_weighted_root_mean_square_phonon_energy_meV": 10, "lambda_times_mean_square_phonon_energy_meV2": 46, "phonon_energy_below_which_half_of_lambda_lies_meV": 6.6, "highest_phonon_energy_meV": 20}, "measured": ["The measured superconducting critical temperature is 0.58 K (quoted by Khan and Raub, Gold Bulletin, 1975).", "Measured: superconducting temperature 0.58 K."], "structure": {"cell": {"a": 6.734}, "sites": [["Au", "4a", 0, 0, 0], ["Sb", "8c", 0.3764, 0.3764, 0.3764]], "relaxed_in": "r²SCAN", "starting_structure": "a measured one from the Crystallography Open Database"}, "ground_state": {"method": "r²SCAN", "program": "dft", "energy_above_hull_meV_per_atom": 0, "magnetic_order": "none"}, "notes_on_the_results": {"notes": ["The values aren't for the structure given, but for the one to which it relaxes again in PBEsol without spin–orbit coupling, where its volume is 2.7% smaller.", "The anisotropic transition temperature is from equations that let the gap vary over the Fermi surface, and follow the density of states away from the Fermi level. At a quarter of that temperature, the middle 90% of the states at the Fermi level have gaps of 0.036 to 0.077 meV, a spread of 76% of their mean. With a transition under 1 K, that spread is unsure, and isn't among the values.", "With an eighth of the points on the mesh for the Fermi surface, λ comes out within 1%, and the transition within 0.1 K. The full mesh's density of states is within 3% of the converged one. The phonons' own mesh wasn't refined. At q = (0.5, 0, 0) and q = (0.5, 0.5, 0.5) in the reciprocal axes of the cell that is given, where a distortion would double the primitive cell, the phonons are merely interpolated, so an instability there could be missed."]}, "run_times": {"this_property": ["PBEsol single point, 2 runs (12 atoms): 5 s (32 k-points) and 13 s (432 k-points) on 4 vCPUs.", "PBEsol relaxation (12 atoms, 128 k-points, 5 steps): 11 s on 4 vCPUs (Intel Xeon).", "PBEsol+SOC DFPT electron–phonon coupling with its ground state, Boltzmann resistivity and Eliashberg equations (12 atoms, 108 k-points, 4-point q-mesh, 2,048-point fine k- and q-mesh): 2.2 h on 60 vCPUs (Intel Xeon).", "Together these used 130 vCPU-hours."]}}